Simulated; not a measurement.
{"formula": "KN5", "space_group": "Pnma", "property": "band gap under pressure", "method": {"name": "r²SCAN, from cells of slightly less and more volume with the shape and atoms relaxed, at 0 K", "program": "dft", "known_error": "In our tests of r²SCAN on nine mostly stiff crystals without moments, the gap's dE/d ln V was on average 1.0 eV from the measured one and its dE/dP 7 meV per GPa, though a soft crystal's error per GPa can be many times that."}, "notes": ["The remaining notes are on the crystal's structure and ground state.", "One of its competing phases is an azide, and r²SCAN makes azides too stable beside N₂. So an azide can seem stable though the real one would release energy by giving off N₂.", "The gap in r²SCAN is typically 20 to 30% too narrow, by our tests."], "caution": "Some of these results are doubtful; see the notes after them.", "values": {"gap_slope_with_pressure_meV_per_GPa": -26.2, "gap_slope_with_log_volume_eV": 0.46, "least_direct_gap_slope_with_log_volume_eV": 0.4, "hydrostatic_bulk_modulus_GPa": 17.4}, "structure": {"cell": {"a": 7.902, "b": 6.351, "c": 7.333}, "sites": [["K", "4c", 0.0684, 0.25, 0.1545], ["N", "4c", 0.2254, 0.25, 0.5251], ["N", "8d", 0.0935, 0.1462, 0.7622], ["N", "8d", 0.1752, 0.0818, 0.6162]], "relaxed_in": "r²SCAN", "starting_structure": "a measured one from the Crystallography Open Database"}, "ground_state": {"method": "r²SCAN", "program": "dft", "energy_above_hull_meV_per_atom": 125, "band_gap_eV": 6.05, "magnetic_order": "none"}, "notes_on_the_results": {"notes": ["With 2% less and more volume (steps of 0.02 in ln V), and the shape and atoms relaxed, the pressure changes by +0.37 and −0.33 GPa, which is a bulk modulus of 17.4 GPa. Each 1% of volume changes a by 0.62%, b by 0.17% and c by 0.22%.", "The r²SCAN gap changes by −9 meV when squeezed and by +9 meV when stretched, so dE/d ln V is 0.46 eV and dE/dP is −26.2 meV per GPa.", "The least direct gap changes by −9 meV when squeezed and by +7 meV when stretched, so its dE/d ln V is 0.40 eV and its dE/dP is −23.0 meV per GPa.", "A slope of under 1 eV in the volume is within the method's error, so even its sign is unsure."]}, "run_times": {"this_property": ["r²SCAN relaxation in a fixed cell, 8 runs (24 atoms, 120 k-points): from 9 s (1 step) to 27 s (7 steps) on 16 vCPUs (AMD EPYC), summing to 2.4 min.", "r²SCAN single point with band energies, 3 runs (24 atoms, 36 k-points): from 9 s to 10 s (both of those: bands at 47 k-points) on 16 vCPUs (AMD EPYC), summing to 28 s.", "Together these used 46 vCPU-minutes."]}}